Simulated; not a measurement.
{"formula": "La2Pt3Al4Si2", "space_group": "Cmmm", "property": "Bader charges", "method": {"name": "r²SCAN, with Bader's analysis of the density", "program": "our DFT code", "known_error": "In our tests on over 100 crystals, our DFT code's and VASP's mean charges of an element differed by 0.01 e in the median, and by about 0.3 e at most, in perchlorates, where our DFT code's match a calculation with all the electrons."}, "notes": ["Sites are numbered by element in the order of the structure's list, and are given only where an element's atoms differ by 0.05 e or more.", "A Bader charge is not an oxidation state: in a salt it's usually smaller, and in an alloy it also counts how the atoms share the space.", "Our own script averages the atoms' charges, and gives any maximum of the density on a bond between two like atoms of a non-metal or metalloid to those atoms.", "Electrons between the atoms, as in an electride, count as an atom's unless the density has a maximum there.", "The values leave out spin–orbit coupling."], "structure": {"cell": {"a": 4.18, "b": 23.97, "c": 4.28}, "sites": [["La", "4i", 0, 0.1744, 0], ["Pt", "2a", 0, 0, 0], ["Pt", "4j", 0, 0.3785, 0.5], ["Al", "4i", 0, 0.4395, 0], ["Al", "4j", 0, 0.0594, 0.5], ["Si", "4j", 0, 0.277, 0.5]], "relaxed_in": "r²SCAN", "starting_structure": "a calculated one, made by putting other elements into a structure from the Materials Project or the Crystallography Open Database and relaxing it with the learned potential PET-OMat"}, "values": {"mean_charges_e": {"La": 1.58, "Pt": -3.22, "Al": 1.89, "Si": -0.52}, "charges_of_unlike_sites_e": {"Pt1": -3.99, "Pt2": -2.83}, "mean_basin_volumes_Å3": {"La": 21.2, "Pt": 33.8, "Al": 7.3, "Si": 20.7}}, "ground_state": {"method": "r²SCAN", "program": "our DFT code", "energy_above_hull_meV_per_atom": 18, "magnetic_order": "none"}, "run_times": {"this_property": ["Our DFT code, r²SCAN single point with Bader charges (11 atoms, 480 k-points): 13 s on 16 vCPUs (AMD EPYC)."]}}